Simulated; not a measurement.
{"formula": "ZrZnGe", "space_group": "Pnma", "property": "relaxed structure and formation energy", "method": {"name": "r²SCAN", "program": "dft", "known_error": "On alloys and other crystals with few anions or none in our tests, it missed measured formation enthalpies by 0.05 eV per atom and volumes by 1.5% on average. Its competing phases and elements may have used any of our builds. Put on one zero, their energies agreed within 0.13 meV per atom in nine of ten, but about one magnetic run in fifty ended in another state."}, "notes": ["A learned potential took the relaxation's first steps, and DFT finished it. No distortion of lower symmetry was looked for, except any that an order of spins or orbitals brings, so the crystal may be unstable against one.", "The hull is built from a list of measured and predicted phases of these elements, in the same method. Most of those were relaxed by a learned potential and then loosely by DFT, which in a few left the potential's cell as it was.", "In our tests the cohesive energies of 22 transition metals missed by 0.4 eV per atom on average, and a compound carries its elements' errors in proportion.", "The states at the Fermi level are averaged over about 0.1 eV.", "The formation energy is relative to ω-Zr (lower in r²SCAN than its usual form), hcp Zn and diamond Ge."], "values": {"formation_energy_eV_per_atom": -0.577, "energy_above_hull_meV_per_atom": 24, "cohesive_energy_eV_per_atom": 4.26, "band_gap_eV": 0.0, "states_at_fermi_level_per_eV_per_atom": 0.13, "unenhanced_sommerfeld_coefficient_mJ_per_K2_per_mol_of_atoms": 0.31, "density_g_per_cm3": 7.43, "volume_Å3_per_atom": 17.08, "magnetic_order": "none", "dimensions_of_bonding": 3, "is_polar": false, "nearest_neighbours_Å": {"Zn–Ge": 2.5, "Zr–Ge": 2.82}, "neighbours": {"Zr": "5 Ge (2 at 2.82, 1 at 2.89 and 2 at 2.92 Å), 6 Zn (5 at 2.94 to 3.01 and 1 at 3.40 Å) and 4 Zr (2 at 3.39 and 2 at 3.51 Å)", "Zn": "4 Ge (2 at 2.50, 1 at 2.53 and 1 at 2.58 Å), 6 Zr (5 at 2.94 to 3.01 and 1 at 3.40 Å) and 2 Zn at 3.31 Å", "Ge": "4 Zn (2 at 2.50, 1 at 2.53 and 1 at 2.58 Å) and 5 Zr (2 at 2.82, 1 at 2.89 and 2 at 2.92 Å)"}, "shortest_distances_of_other_pairs_Å": {"Ge–Ge": 3.87}, "lowest_mixture_of_other_formulas": [{"formula": "ZrGe", "space_group": "Pnma", "share_of_atoms": 0.556, "formation_energy_eV_per_atom": -0.875, "structure_is_from": "the Materials Project"}, {"formula": "ZrZn12", "space_group": "I4/mmm", "share_of_atoms": 0.361, "formation_energy_eV_per_atom": -0.151, "structure_is_from": "Alexandria"}, {"formula": "ZrGe2", "space_group": "Cmcm", "share_of_atoms": 0.083, "formation_energy_eV_per_atom": -0.625, "structure_is_from": "the Materials Project"}], "energy_above_that_mixture_meV_per_atom": 16}, "structure": {"cell": {"a": 6.593, "b": 3.934, "c": 7.904}, "sites": [["Zr", "4c", 0.0114, 0.25, 0.1741], ["Zn", "4c", 0.1756, 0.25, 0.5825], ["Ge", "4c", 0.2852, 0.25, 0.8891]], "relaxed_in": "r²SCAN", "before_relaxation": {"source": "a calculated one from the Alexandria database", "space_group": "Pnma", "cell": {"a": 6.623, "b": 3.948, "c": 8.013}, "sites": [["Zr", "4c", 0.0131, 0.25, 0.1747], ["Zn", "4c", 0.1734, 0.25, 0.5809], ["Ge", "4c", 0.2817, 0.25, 0.8874]]}}, "notes_on_the_results": {"notes": ["The crystal lies 24 meV per atom above another structure of this formula, one built by analogy with a form of HfCuGe, in space group I4/mmm. That structure has a formation energy of −0.601 eV per atom and 17.4 Å³ per atom, and is listed with 6 atoms in its primitive cell. On its own mesh of k-points, that structure's gap is zero in r²SCAN.", "The relaxed crystal is itself among the listed phases, one from Alexandria.", "No lower state came from starting with parallel spins.", "It has no gap, as the valence and conduction bands overlap, by at least 0.41 eV."]}, "run_times": {"relaxation_and_ground_state": ["The learned potential PET-MAD, first guess at the structure, which DFT may not use (12 atoms): 14 s on 4 vCPUs (AMD EPYC).", "r²SCAN single point, 5 runs (12 atoms): from 8 s (168 k-points, light settings) to 17 s (168 k-points, spin-polarised, light settings) on 4 vCPUs (Intel Xeon), summing to 72 s.", "r²SCAN relaxation (12 atoms, 200 k-points, 6 steps): 9 s on 16 vCPUs (Intel Xeon).", "r²SCAN single point with band energies, 3 runs (12 atoms, 224 k-points): from 11 s (bands at 59 k-points) to 22 s (bands at 603 k-points) on 16 vCPUs (Intel Xeon), summing to 45 s.", "r²SCAN single point with band energies (12 atoms, 224 k-points, bands at 17 k-points): 22 s on 4 vCPUs (Intel Xeon).", "Together these used 22 vCPU-minutes."]}}